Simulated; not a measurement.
{"material": "amorphous SiO₂/largely crystalline HfO₂ with an oxide layer of Pa, at 3.6×10¹⁴ cations/cm²", "family": "thinner and thicker dipole layers between amorphous silica and largely crystalline hafnia", "design": {"dopant": "Pa", "codopant": null, "share": 50, "cations": 4}, "added_cations_1e14_per_cm2": {"Pa": 3.63}, "method": "Learned potentials made this structure. NEP89 quenched the two films, and PET-MAD relaxed them, and then, with every mass set to 25 u, melted the middle of the stack at 5000 K, held it at 3200 K for 4.5 ps, cooled it to 1400 K in 9 ps and then to 100 K, and relaxed it. r²SCAN at 500 eV (PAW, Γ point, dipole correction) then relaxed it for up to 12 steps, towards 0.12 eV/Å. Atoms tagged 0 stayed where the potentials put them, and those tagged 2 moved as one body. The undoped stacks' and crystalline oxides' values were calculated beforehand in the DFT code, with the same PAW files. A threshold shift is the vacuum step of a blank, which is the same stack with a layer of HfO₂, less this stack's. The blank's layer has as many cations as this one. What HSE06 adds to the blank is taken from a blank with eight. No cell was tested for whether bonds still join the silica to the hafnia.", "check_against_measurements": "At this dose the method failed its check. With La, Al and Y, mean shifts from the blank were 0.165 V off, where predicting no shift gives 0.166, though the three came out in the measured order. From the stack with no layer, which wasn't the check's zero, they were 0.05 V off. The measured values were interpolated or scaled from other doses, and the other elements and quantities are unchecked at this one. No measured shift was compared for Pa.", "limits": "There is no silicon channel, gate metal or fixed charge, and the layer was put at the interface by hand. The potentials have no explicit long-range electrostatics. PET-MAD's energies favour large dipoles more than r²SCAN's do, so it probably exaggerates differences between layers. The slab's free faces can set its gap. The melt's height is fixed by an assumed volume for each oxide, which the added thickness mostly repeats.", "note": "This is one small glass. Its step scatters from glass to glass by 0.6 to 1.2 V, depending on the layer, so only the mean of many is a prediction. A state's shares are as the DFT code divides it among the atoms, and another division would give other shares.", "zero_of_the_shifts": "The blank only adds HfO₂ to HfO₂, which should shift nothing, yet its vacuum step lies 0.21 ± 0.05 V from that of the stack with no layer, for an unknown cause. So the zero of these shifts is unsure by about that much, and those from the blank were mostly more negative than the measured ones.", "threshold_shift_of_all_cells_V": {"mean": -0.233, "standard_error": 0.067, "cells": 126, "mean_from_the_stack_with_no_layer": -0.027}, "r2SCAN": {"vacuum_step_hafnia_less_silica_eV": -1.483, "slab_gap_eV": 3.214, "highest_filled_state_shares": {"O": 0.94, "Si": 0.0, "Hf": 0.05, "Pa": 0.01}, "lowest_empty_state_shares": {"O": 0.11, "Si": 0.0, "Hf": 0.01, "Pa": 0.87}, "threshold_shift_V": 0.484, "largest_force_left_eV_per_angstrom": 0.109, "dopants": {"Pa": {"effective_coordination_number": 5.01, "oxygen_bond_angstrom": 2.162, "share_of_its_oxygens_on_Si": 0.25, "share_of_its_oxygens_on_Hf": 0.85}}, "Si_O_Si_bridges": 44, "oxygens_on_one_Si": 8, "O_O_bonds": 0}, "structure_from_the_learned_potentials": {"cell_angstrom": [10.5, 10.5, 28.0], "elements": "O O Si O O O O Si Si O O Si O O O Si O O Si Si Si O O Si O O O Si O O Si Si O O O O O Si Si O O O Si Si O O Si O O Si O O O O O O O O O Si O Si Si O O O O Si Si O O Si O Hf O Hf O Hf Hf O O Hf Hf O O O O Hf O O O O O O O Hf O Hf O Hf O Hf O O Hf O O Hf O O O Hf O Hf O O O O O Hf O O O Hf O O O O Hf Hf O Hf Hf Hf O O O Hf O O O O O Hf O Pa O Pa O O O Pa O O Pa O O O", "tags": "01110100010100111001001000001100110001001010111011101010000110101111011111221112112122221122211211111212211122222222111112111212122112122221122211111111111111", "positions_angstrom": [[2.293, 9.936, 7.166], [7.094, 0.107, 10.409], [5.405, 8.151, 11.98], [2.459, 5.465, 10.725], [10.026, 10.475, 7.371], [6.287, 4.476, 19.166], [7.614, 9.796, 6.062], [3.198, 8.731, 6.572], [0.568, 2.601, 8.639], [0.507, 2.132, 14.641], [9.346, 1.275, 5.274], [3.625, 0.171, 11.448], [1.461, 1.271, 8.647], [9.196, 4.045, 5.406], [5.416, 3.856, 12.445], [6.551, 6.8, 9.678], [7.018, 8.735, 12.174], [6.15, 9.936, 8.218], [1.002, 10.329, 8.066], [6.884, 4.524, 11.96], [3.392, 6.002, 7.448], [3.493, 7.612, 7.724], [0.943, 8.59, 12.149], [0.441, 7.893, 5.771], [5.853, 1.203, 6.256], [0.282, 7.858, 7.413], [1.754, 5.787, 7.514], [6.083, 5.442, 6.713], [7.768, 7.944, 9.793], [4.42, 0.362, 10.026], [0.398, 6.431, 8.223], [9.341, 2.633, 6.195], [6.801, 5.561, 10.712], [3.812, 3.218, 10.48], [2.081, 8.043, 5.499], [0.166, 2.857, 7.097], [4.703, 9.292, 6.09], [2.941, 4.305, 9.692], [6.062, 10.117, 6.601], [10.09, 9.16, 5.19], [2.766, 3.702, 12.864], [6.029, 2.026, 8.717], [0.908, 5.762, 11.183], [9.2, 10.286, 5.966], [0.88, 9.404, 9.404], [1.536, 3.741, 9.163], [9.675, 2.595, 13.78], [9.614, 5.577, 7.628], [10.016, 2.216, 12.244], [4.016, 3.042, 12.074], [9.772, 2.518, 9.62], [6.267, 6.156, 8.156], [5.215, 7.015, 13.091], [4.55, 5.86, 6.247], [6.748, 6.802, 15.413], [10.116, 6.56, 5.26], [7.469, 5.895, 5.94], [5.995, 3.833, 6.717], [8.076, 2.392, 7.175], [5.898, 0.528, 9.391], [4.289, 9.334, 12.12], [9.087, 5.544, 6.051], [9.488, 3.192, 11.064], [3.85, 4.76, 8.418], [9.566, 9.416, 14.224], [1.993, 0.169, 11.305], [5.32, 7.603, 10.42], [0.672, 9.642, 10.992], [6.465, 2.39, 7.199], [7.912, 3.408, 11.386], [0.399, 6.616, 9.831], [7.92, 9.252, 10.831], [4.703, 5.145, 17.005], [1.579, 1.125, 18.878], [4.703, 0.498, 20.8], [8.195, 1.76, 22.379], [8.732, 0.642, 16.481], [1.252, 5.679, 18.479], [10.485, 1.68, 16.529], [6.441, 2.911, 22.808], [1.169, 0.038, 17.213], [2.371, 8.783, 17.245], [9.941, 4.345, 21.277], [10.0, 1.596, 18.636], [4.702, 5.748, 20.795], [9.948, 0.469, 22.754], [1.191, 0.503, 20.796], [4.697, 7.007, 22.376], [8.253, 2.045, 14.264], [10.126, 4.466, 19.159], [9.95, 8.16, 22.806], [8.198, 8.476, 20.993], [4.7, 8.474, 20.988], [6.48, 10.07, 19.104], [4.149, 9.508, 16.995], [4.696, 1.76, 22.379], [6.548, 10.434, 15.197], [7.05, 1.812, 15.904], [6.462, 7.203, 18.843], [8.401, 5.193, 15.214], [1.265, 5.18, 16.474], [1.192, 1.76, 22.378], [9.225, 3.382, 16.501], [1.192, 3.227, 20.987], [1.194, 7.011, 22.373], [2.829, 9.898, 19.145], [10.323, 4.559, 11.155], [8.368, 0.21, 18.497], [6.451, 0.469, 22.751], [4.694, 3.222, 20.984], [2.944, 5.718, 22.739], [9.948, 9.597, 21.28], [8.19, 5.753, 20.796], [2.943, 4.341, 21.274], [8.192, 3.226, 20.989], [1.186, 5.751, 20.793], [3.443, 1.862, 18.908], [3.485, 3.537, 15.388], [8.114, 8.819, 17.215], [4.711, 0.296, 18.41], [3.208, 6.062, 14.597], [2.945, 8.158, 22.805], [3.05, 4.559, 19.056], [3.661, 3.287, 17.396], [0.003, 7.142, 18.366], [6.445, 5.718, 22.752], [6.75, 3.924, 15.696], [6.445, 8.159, 22.81], [0.46, 7.929, 13.959], [6.45, 9.593, 21.282], [8.203, 0.502, 20.798], [8.507, 7.525, 18.633], [4.835, 6.151, 18.734], [6.443, 4.344, 21.279], [7.316, 2.01, 18.022], [9.942, 2.912, 22.806], [2.945, 0.468, 22.747], [8.196, 7.008, 22.38], [2.944, 2.909, 22.804], [1.641, 8.26, 15.468], [9.62, 9.376, 19.242], [1.197, 8.477, 20.982], [9.941, 5.719, 22.749], [2.948, 9.593, 21.28], [4.075, 1.454, 12.368], [5.163, 5.513, 14.754], [2.928, 7.088, 18.283], [1.755, 4.47, 14.576], [0.93, 6.175, 12.771], [9.336, 6.948, 14.775], [8.38, 5.831, 17.313], [8.19, 3.935, 18.322], [1.633, 2.642, 17.348], [9.802, 4.226, 14.044], [7.794, 8.826, 15.023], [5.058, 1.78, 16.96], [9.463, 9.726, 11.072], [7.322, 5.163, 13.384]]}, "structure_after_r2SCAN": {"cell_angstrom": [10.5, 10.5, 28.0], "elements": "O O Si O O O O Si Si O O Si O O O Si O O Si Si Si O O Si O O O Si O O Si Si O O O O O Si Si O O O Si Si O O Si O O Si O O O O O O O O O Si O Si Si O O O O Si Si O O Si O Hf O Hf O Hf Hf O O Hf Hf O O O O Hf O O O O O O O Hf O Hf O Hf O Hf O O Hf O O Hf O O O Hf O Hf O O O O O Hf O O O Hf O O O O Hf Hf O Hf Hf Hf O O O Hf O O O O O Hf O Pa O Pa O O O Pa O O Pa O O O", "tags": "01110100010100111001001000001100110001001010111011101010000110101111011111221112112122221122211211111212211122222222111112111212122112122221122211111111111111", "positions_angstrom": [[2.293, 9.936, 7.166], [7.135, 0.1, 10.393], [5.472, 8.107, 11.972], [2.478, 5.409, 10.709], [10.026, 10.475, 7.371], [6.514, 4.134, 18.887], [7.614, 9.796, 6.062], [3.198, 8.731, 6.572], [0.568, 2.601, 8.639], [0.603, 1.861, 14.376], [9.346, 1.275, 5.274], [3.664, 0.073, 11.434], [1.461, 1.271, 8.647], [9.196, 4.045, 5.406], [5.414, 3.81, 12.339], [6.589, 6.783, 9.654], [7.079, 8.703, 12.141], [6.15, 9.936, 8.218], [1.002, 10.329, 8.066], [6.911, 4.43, 11.834], [3.392, 6.002, 7.448], [3.493, 7.612, 7.724], [0.987, 8.373, 12.005], [0.441, 7.893, 5.771], [5.853, 1.203, 6.256], [0.282, 7.858, 7.413], [1.754, 5.787, 7.514], [6.083, 5.442, 6.713], [7.793, 7.932, 9.762], [4.445, 0.29, 10.012], [0.398, 6.431, 8.223], [9.341, 2.633, 6.195], [6.858, 5.503, 10.632], [3.86, 3.135, 10.363], [2.081, 8.043, 5.499], [0.166, 2.857, 7.097], [4.703, 9.292, 6.09], [2.954, 4.26, 9.666], [6.062, 10.117, 6.601], [10.09, 9.16, 5.19], [2.73, 3.544, 12.648], [6.029, 2.026, 8.717], [0.905, 5.665, 11.128], [9.2, 10.286, 5.966], [0.919, 9.374, 9.376], [1.528, 3.733, 9.176], [9.759, 2.358, 13.561], [9.614, 5.577, 7.628], [10.078, 2.088, 12.005], [4.05, 2.934, 11.949], [9.705, 2.504, 9.489], [6.267, 6.156, 8.156], [5.366, 7.001, 13.121], [4.55, 5.86, 6.247], [6.832, 6.466, 15.339], [10.116, 6.56, 5.26], [7.469, 5.895, 5.94], [5.995, 3.833, 6.717], [8.076, 2.392, 7.175], [5.921, 0.523, 9.388], [4.337, 9.261, 12.127], [9.087, 5.544, 6.051], [9.456, 3.131, 10.941], [3.85, 4.76, 8.418], [9.597, 9.166, 14.017], [2.03, 0.051, 11.339], [5.357, 7.547, 10.427], [0.713, 9.542, 10.964], [6.465, 2.39, 7.199], [7.877, 3.272, 11.268], [0.411, 6.581, 9.827], [7.964, 9.242, 10.796], [4.836, 4.832, 16.757], [1.734, 0.827, 18.611], [4.91, 0.153, 20.52], [8.402, 1.415, 22.099], [8.888, 0.294, 16.197], [1.453, 5.393, 18.273], [10.631, 1.324, 16.247], [6.648, 2.566, 22.528], [1.318, -0.276, 16.964], [2.549, 8.487, 17.036], [10.148, 4.0, 20.997], [10.133, 1.313, 18.345], [4.909, 5.403, 20.514], [10.155, 0.124, 22.473], [1.398, 0.158, 20.516], [4.904, 6.662, 22.096], [8.345, 1.764, 13.982], [10.35, 4.112, 18.905], [10.158, 7.816, 22.526], [8.405, 8.131, 20.713], [4.907, 8.13, 20.708], [6.651, 9.734, 18.821], [4.322, 9.193, 16.741], [4.903, 1.415, 22.099], [6.664, 10.154, 15.009], [7.192, 1.537, 15.648], [6.629, 6.882, 18.623], [8.483, 4.911, 15.086], [1.374, 4.897, 16.291], [1.4, 1.415, 22.098], [9.277, 3.001, 16.244], [1.399, 2.882, 20.706], [1.401, 6.666, 22.093], [3.007, 9.595, 18.873], [10.253, 4.52, 11.067], [8.527, -0.154, 18.2], [6.658, 0.124, 22.471], [4.902, 2.877, 20.704], [3.151, 5.373, 22.458], [10.155, 9.252, 21.0], [8.398, 5.408, 20.516], [3.15, 3.996, 20.994], [8.399, 2.881, 20.708], [1.393, 5.406, 20.513], [3.596, 1.548, 18.637], [3.595, 3.294, 15.109], [8.275, 8.46, 16.977], [4.888, -0.004, 18.142], [3.313, 5.778, 14.412], [3.152, 7.813, 22.524], [3.239, 4.216, 18.794], [3.802, 2.966, 17.107], [0.177, 6.818, 18.152], [6.653, 5.373, 22.472], [6.849, 3.627, 15.438], [6.652, 7.814, 22.53], [0.502, 7.717, 13.828], [6.658, 9.248, 21.002], [8.41, 0.157, 20.517], [8.673, 7.168, 18.402], [5.038, 5.805, 18.487], [6.651, 4.0, 20.998], [7.461, 1.655, 17.77], [10.15, 2.567, 22.526], [3.152, 0.124, 22.466], [8.404, 6.663, 22.1], [3.151, 2.564, 22.524], [1.74, 8.003, 15.287], [9.813, 9.063, 18.965], [1.404, 8.132, 20.702], [10.148, 5.374, 22.468], [3.155, 9.248, 20.999], [4.154, 1.374, 12.312], [5.261, 5.275, 14.588], [3.117, 6.778, 18.05], [1.821, 4.228, 14.399], [0.962, 5.961, 12.744], [9.364, 6.729, 14.626], [8.556, 5.428, 17.162], [8.436, 3.501, 18.151], [1.791, 2.31, 17.04], [9.89, 3.978, 13.888], [7.846, 8.506, 14.82], [5.202, 1.492, 16.69], [9.513, 9.68, 11.044], [7.395, 5.025, 13.246]]}, "run_times": ["melt and quench of 2 cells with the learned potential PET-MAD, 64 runs (158 atoms): 2,570 to 5,644 s each on 4 vCPUs (AMD EPYC, Intel Xeon).", "r²SCAN relaxation, 128 runs (158 atoms): 248 to 4,506 s each on 16 vCPUs (AMD EPYC, Intel Xeon).", "HSE06 single point, 4 runs (158 atoms): 393 to 903 s each on 16 vCPUs (AMD EPYC, Intel Xeon)."]}